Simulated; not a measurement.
{"film": "amorphous HfAl₂O₅", "guest": "Ir", "charge": "+1", "method": "Plane-wave PAW DFT in our DFT code, at Γ, in fixed periodic cells with one added atom of the guest. Many starts were proposed by a learned potential, and r²SCAN found every structure here, with a cutoff of 330 eV, coarse grids and a held total spin. Energies are single points at those structures, with a free spin and the program's search for lower electronic states, in r²SCAN, r²SCAN+rVV10 and PBEsol at 570 eV, and in HSE06 and DD-PBE0 at 510 eV. (The cutoffs are smooth, and the program's warnings quote their upper ends, 10% higher.) Another method may prefer another site, spin or path than r²SCAN's. DD-PBE0 is PBE0 with 1/ε∞ of exact exchange, here 0.3. A full shell with a wide gap was tested for a magnetic state only in r²SCAN. There is no spin–orbit coupling, and no thermal or zero-point term. A cell's highest filled and lowest empty Kohn–Sham levels are given where they lie at the guest, shifted for its images, which can put them outside the gap.", "cells": "The film is modelled by 6 periodic cells, with no surface, which were chosen from 8 for a low energy and a wide gap. First the learned potential PET-MAD-S 1.6 quenched them from the melt at a median rate of about 70 K/ps, with springs to keep hot anions from pairing. r²SCAN, in an earlier build of our DFT code, then aged each by keeping whichever of over 100 local disturbances lowered it, and r²SCAN+rVV10 relaxed it to zero stress. This record uses 2 of them.", "check_against_measurements": "This film and charge haven't been checked. In the method's main check, which it missed, singly charged ions' barriers in SiO₂ and As₂Se₃ were about a quarter too low. Six looser comparisons were from 56% too low to 31% too high, and four disputed or doubtful measurements were missed by factors of 2 to 9.", "known_errors": "Cells' barriers scatter by a median 21% of their mean. A missed chain leaves a barrier too high, and a missed site too low. Searched twice as hard from another seed, 11 barriers under 2.8 eV moved by a mean of 7% (37% at worst). Higher ones are usually too high: 11 moved by a mean of 12% (39% at worst), mostly downwards. The RPA, at r²SCAN's structures, differed from 113 full shells' barriers by a mean of 4%, and VASP's r²SCAN from 14 barriers by 1%. In cells four times as large, 9 barriers at charge +1 moved by a mean of 1.4%, and 3 other saddles weren't found again. Real films have rarer and deeper traps, and other defects, than a few small cells do.", "film_alone": {"atoms_in_a_cell": {"Al": 28, "Hf": 14, "O": 70}, "density_g_per_cm3": 5.83, "r²SCAN_permittivity_at_Γ_as_a_median_of_three_cells": {"static": 13.56, "optical": 3.38}, "gap_at_Γ_eV": {"r²SCAN": 4.77, "r²SCAN+rVV10": 4.72, "PBEsol": 4.12, "HSE06": 5.89, "DD-PBE0": 7.15}}, "definitions": "A cell's barrier is the highest top on the lowest chain of hops found that takes the guest from its lowest site to a site at least 10 Å away, and counts from the lowest site. The search, in r²SCAN, pulled the guest from the low sites in many directions, ran elastic bands between some of them, converged the saddles that mattered, and relaxed to both sides of each. The other methods were run only at the first site and r²SCAN's one or two highest tops, so they can miss their own highest. It's that atom's own barrier, with no field and no other defect. The charge is the whole cell's, and the barrier has no correction for its images. The film's strain energy is that of its atoms as they stand, with the guest taken away, over the untouched film. Its lasting change compares the last site with the first, each emptied and relaxed. Two of the film's atoms count as bonded up to 0.33 Å over their covalent radii's sum, unless both are Si, Ge, B or P and they share two or more N, O or C neighbours. A bond is listed as broken or made only if their distance also changes by over 0.5 Å, and a metal's contacts with metals, Si or Ge aren't listed.", "this_charge's_mean_energy_over_the_stablest_at_mid-gap_eV": {"r²SCAN": 0.0, "HSE06": 0.0}, "methods_spread_percent_of_r²SCAN's": 5, "methods_agree_on_the_cells'_order": true, "rates": {"about": "log₁₀ of the rate a second of such a move, from each method's mean barrier, with an assumed prefactor of 10¹³ a second, no field, and the film and the charge unchanged. An error of 0.2 eV is 1.5 powers of ten at 400 °C.", "100 °C": {"r²SCAN": -43.6, "r²SCAN+rVV10": -43.9, "PBEsol": -40.9, "HSE06": -42.8, "DD-PBE0": -42.9, "r²SCAN's_slowest_and_fastest_cells": [-51.2, -36.1]}, "400 °C": {"r²SCAN": -18.4, "r²SCAN+rVV10": -18.5, "PBEsol": -16.9, "HSE06": -17.9, "DD-PBE0": -18.0, "r²SCAN's_slowest_and_fastest_cells": [-22.6, -14.2]}}, "by_cell": {"cell 1": {"search": "9 paths that a learned potential proposed, 364 pulls and 16 bands met 311 sites and 65 converged saddles, in 18,025 force calls, of which the last 1,473 gained little or nothing.", "r²SCAN": {"lowest_site": {"film's_bonds_changed": {"broken": {"Al–O": 12, "Hf–O": 6}, "made": {"Al–O": 5, "Hf–O": 7}}, "neighbours_Å": "O 2.04, O 2.08, O 2.13, O 2.15, Hf 2.65", "guest's_Bader_charge_e": 0.43, "cell's_moment_μB": 0, "highest_filled_level": {"over_the_film's_valence_edge_eV": 1.36, "share_on_the_guest": 0.74}, "film's_strain_energy_eV": 1.55, "atoms_within_3.6_Å_of_the_guest_xyz": "O -0.15 -1.50 -1.37; O 0.19 -1.28 1.64; O 0.24 1.39 1.60; O -0.06 0.89 -1.95; Hf -1.91 1.33 1.26; O 2.46 -1.00 -0.27; Al 0.72 0.02 2.69; Al -1.92 -1.65 -1.17; Al 1.44 -2.35 -1.03; O -2.06 -2.30 0.41; Al -1.82 1.50 -2.05; Al 0.72 2.62 -1.70; Al 0.38 -0.66 -3.15; Al -1.25 -2.22 2.01; O -2.63 -0.20 -1.94; O -2.15 -0.49 2.46; O -2.37 2.25 -0.55; O 0.26 3.33 -0.12; O 2.36 1.96 -1.40; O 2.41 -0.44 2.50"}, "highest_top": {"distance_from_the_lowest_site_Å": 6.4, "film's_bonds_changed_since_then": {"broken": {"Al–O": 6, "Hf–O": 5}, "made": {"Al–O": 6, "Hf–O": 4}}, "neighbours_Å": "O 2.03, O 2.04, O 2.07, Al 2.46, Hf 2.58, O 2.64", "guest's_Bader_charge_e": 0.3, "cell's_moment_μB": 0.0, "guest's_Hirshfeld_moment_μB": 0.03, "highest_filled_level": {"over_the_film's_valence_edge_eV": 1.64, "share_on_the_guest": 0.6}, "lowest_empty_level": {"over_the_film's_valence_edge_eV": 3.01, "share_on_the_guest": 0.58}, "film's_strain_energy_eV": 1.67, "atoms_within_3.6_Å_of_the_guest_xyz": "O 0.54 1.67 1.01; O -1.70 -1.06 -0.37; O 2.05 -0.25 0.20; Al 1.19 2.01 -0.77; Al -1.46 -1.57 1.42; Hf 1.38 -0.06 2.18; O 0.24 -1.85 1.87; O 1.57 0.72 -2.09; O -0.30 2.33 -1.78; O -0.42 -0.59 -2.87; Al -1.37 -1.89 -2.07; O 0.24 -2.78 -1.55; Hf 1.57 -1.26 -2.61; Al -0.24 1.20 -3.16; O -1.86 -0.69 2.87"}, "hops": [{"top_eV": 3.2, "neighbours_at_the_top_Å": "O 2.02, O 2.16, O 2.19, O 2.40, O 2.42, Hf 2.66", "next_site_eV": 2.24, "neighbours_there_Å": "O 2.04, O 2.05, O 2.07, O 2.13, Al 2.36, Al 2.48, Hf 3.30", "guest_moves_Å": 1.2, "film's_largest_move_Å": 0.8, "lesser_sites_passed": 1}, {"top_eV": 3.25, "neighbours_at_the_top_Å": "O 2.06, O 2.10, O 2.10, O 2.50, O 2.66, Hf 2.72", "next_site_eV": 2.31, "neighbours_there_Å": "O 2.01, O 2.06, O 2.08, O 2.11, Al 2.31", "guest_moves_Å": 0.1, "film's_largest_move_Å": 0.9, "lesser_sites_passed": 1}, {"top_eV": 3.52, "neighbours_at_the_top_Å": "O 2.02, O 2.02, O 2.11, Al 2.38, Al 2.46, O 2.47", "next_site_eV": 1.61, "neighbours_there_Å": "O 2.03, O 2.10, O 2.12, O 2.12, Al 2.41", "guest_moves_Å": 2.9, "film's_largest_move_Å": 0.7, "lesser_sites_passed": 2}, {"top_eV": 2.78, "neighbours_at_the_top_Å": "O 2.00, O 2.09, O 2.20, O 2.56, O 2.58, Al 2.59, Al 2.90", "next_site_eV": 0.95, "neighbours_there_Å": "O 2.03, O 2.04, O 2.18, O 2.25, Al 2.48", "guest_moves_Å": 1.6, "film's_largest_move_Å": 1.4, "lesser_sites_passed": 5}, {"neighbours_at_the_top_Å": "O 2.03, O 2.04, O 2.07, Al 2.46, Hf 2.58, O 2.64", "next_site_eV": 0.76, "neighbours_there_Å": "O 1.98, O 2.07, O 2.08, O 2.11, Hf 2.55", "guest_moves_Å": 3.3, "film's_largest_move_Å": 1.4, "lesser_sites_passed": 3}, {"top_eV": 2.72, "neighbours_at_the_top_Å": "O 2.09, O 2.10, O 2.29, O 2.61, O 2.66", "next_site_eV": 0.31, "neighbours_there_Å": "O 2.02, O 2.05, O 2.16, O 2.58, Hf 2.86", "guest_moves_Å": 3.5, "film's_largest_move_Å": 0.6, "lesser_sites_passed": 4}], "film's_bonds_changed_at_the_end": {"broken": {"Al–O": 5, "Hf–O": 5}, "made": {"Al–O": 7, "Hf–O": 4}}, "lasting_change_in_the_film_eV": -1.1}}, "cell 2": {"search": "22 paths that a learned potential proposed, 583 pulls and 27 bands met 416 sites and 94 converged saddles, in 30,535 force calls, of which the last 5,579 gained little or nothing. It had gone on from a lower site that was found after it first ended.", "r²SCAN": {"lowest_site": {"film's_bonds_changed": {"broken": {"Al–O": 9, "Hf–O": 8}, "made": {"Al–O": 13, "Hf–O": 5}}, "neighbours_Å": "O 2.00, O 2.04, O 2.13, O 2.19, Hf 2.70", "guest's_Bader_charge_e": 0.48, "cell's_moment_μB": 0, "highest_filled_level": {"over_the_film's_valence_edge_eV": 1.35, "share_on_the_guest": 0.68}, "lowest_empty_level": {"over_the_film's_valence_edge_eV": 3.85, "share_on_the_guest": 0.28}, "film's_strain_energy_eV": 2.46, "atoms_within_3.6_Å_of_the_guest_xyz": "O 0.12 -1.81 0.83; O -0.93 0.83 1.61; O -0.31 2.06 -0.43; O 0.32 -1.27 -1.76; Hf 2.40 0.36 1.18; Hf 1.65 -2.43 -0.45; O 1.22 -0.23 2.74; Hf -2.26 1.99 0.43; O -3.16 0.00 0.30; Al 1.23 2.94 -0.27; O 1.83 2.42 1.27; Al -0.68 2.65 -2.12; O 2.97 -1.61 1.03; Al -1.00 -2.61 -2.27"}, "highest_top": {"distance_from_the_lowest_site_Å": 6.1, "film's_bonds_changed_since_then": {"broken": {"Al–O": 4}, "made": {"Al–O": 4, "Hf–O": 1}}, "neighbours_Å": "O 1.98, O 2.09, O 2.10", "guest's_Bader_charge_e": 0.28, "cell's_moment_μB": 0.0, "guest's_Hirshfeld_moment_μB": 0.08, "highest_filled_level": {"over_the_film's_valence_edge_eV": 1.9, "share_on_the_guest": 0.7}, "lowest_empty_level": {"over_the_film's_valence_edge_eV": 3.11, "share_on_the_guest": 0.52}, "film's_strain_energy_eV": 2.7, "atoms_within_3.6_Å_of_the_guest_xyz": "O 0.98 -0.75 -1.55; O -0.16 1.24 1.68; O -0.13 -2.08 0.28; Al -1.26 -0.12 2.18; Al 1.54 1.82 1.03; O -0.95 1.99 -1.52; O 2.57 0.96 -0.08; Al 1.45 -2.39 -0.66; Hf -1.53 2.41 0.49; O -2.65 0.95 1.13; Al 2.40 0.44 -1.85; O 0.51 3.05 0.11; O -1.95 -0.89 -2.24; Hf -0.21 -1.59 -3.06; O -2.47 -1.45 2.00; O -0.18 -0.92 3.40; Al 0.54 3.01 -1.80; O 1.70 1.93 -2.47"}, "hops": [{"top_eV": 2.56, "neighbours_at_the_top_Å": "O 1.96, O 2.07, O 2.14, O 2.61, O 2.66", "next_site_eV": 1.2, "neighbours_there_Å": "O 1.99, O 2.06, O 2.12, O 2.31", "guest_moves_Å": 0.9, "film's_largest_move_Å": 2.2}, {"top_eV": 4.28, "top_is": "the highest point of a pull or a band, as no saddle converged", "neighbours_at_the_top_Å": "O 2.00, O 2.17, O 2.21, O 2.31, Hf 2.44", "next_site_eV": 1.67, "neighbours_there_Å": "O 2.03, O 2.06, O 2.08, O 2.19, Hf 2.51, Al 2.54", "guest_moves_Å": 2.6, "film's_largest_move_Å": 2.1, "lesser_sites_passed": 1}, {"top_eV": 4.44, "top_is": "the highest point of a pull or a band, as no saddle converged", "neighbours_at_the_top_Å": "O 1.97, O 2.08, O 2.20, Al 2.54, Al 2.58, Hf 3.34", "next_site_eV": 2.92, "neighbours_there_Å": "O 2.06, O 2.10, O 2.13, O 2.21, Al 2.52", "guest_moves_Å": 1.3, "film's_largest_move_Å": 1.0}, {"top_eV": 4.75, "neighbours_at_the_top_Å": "O 1.98, O 2.09, O 2.10", "next_site_eV": 2.07, "neighbours_there_Å": "O 2.05, O 2.06, O 2.06, O 2.08", "guest_moves_Å": 4.7, "film's_largest_move_Å": 0.6, "lesser_sites_passed": 10}, {"top_eV": 4.4, "top_is": "the highest point of a pull or a band, as no saddle converged", "neighbours_at_the_top_Å": "O 1.98, O 2.01, O 2.09, O 2.37, Hf 2.56, Hf 2.73", "next_site_eV": 2.77, "neighbours_there_Å": "O 2.00, O 2.06, O 2.06, O 2.21, Al 2.53, Hf 2.55, O 2.66", "guest_moves_Å": 2.9, "film's_largest_move_Å": 1.3, "lesser_sites_passed": 6}, {"top_eV": 4.46, "neighbours_at_the_top_Å": "O 2.02, O 2.05, O 2.31, O 2.43, Hf 2.50, O 2.54", "next_site_eV": 3.39, "neighbours_there_Å": "O 2.04, O 2.06, O 2.12, O 2.16, Hf 2.58", "guest_moves_Å": 1.2, "film's_largest_move_Å": 0.8}], "film's_bonds_changed_at_the_end": {"broken": {"Al–O": 6}, "made": {"Al–O": 2, "Hf–O": 1}}, "lasting_change_in_the_film_eV": 0.7}}}, "doubts": ["Some of these results are doubtful; see the notes after them."], "notes_on_the_results": {"doubts": ["The search in cell 1 was still finding lower chains or sites near its end."]}, "run_times": ["further relaxations at one charge, in r²SCAN at the searches' cutoff, in our DFT code, 2 runs (113 atoms): 87 to 106 s each on one H100.", "a stretch of the search for hops, in r²SCAN at the searches' cutoff, in our DFT code, 6 runs (113 atoms): 374 to 1,546 s each on one H100.", "searches for saddles and their ends with a learned potential, and not DFT, 6 runs (113 atoms): 285 to 806 s each on one shared H100.", "saddles from proposed paths, in r²SCAN at the searches' cutoff, in our DFT code, 3 runs (113 atoms): 175 to 315 s each on one H100.", "single points in r²SCAN, with the search for lower states, in our DFT code, 9 runs (112 to 113 atoms): 178 to 1,052 s each on 8 vCPUs (AMD EPYC 9755).", "single points in r²SCAN, then r²SCAN+rVV10, then PBEsol, with the search for lower states, in our DFT code, 5 runs (113 atoms): 249 to 937 s each on 8 vCPUs (AMD EPYC 9755).", "single points in HSE06, then DD-PBE0, with the search for lower states, in our DFT code, 5 runs (113 atoms): 35 to 85 s each on one H100.", "relaxations of the film with the guest taken out, in r²SCAN at the searches' cutoff, in our DFT code, 3 runs (112 atoms): 189 to 437 s each on 4 vCPUs (AMD EPYC 9755).", "bands that could complete a lower chain, in r²SCAN at the searches' cutoff, in our DFT code (113 atoms): 65 s on one H100."]}